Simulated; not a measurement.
{"formula": "La2MgIr3Sb4", "space_group": "P-4m2", "property": "relaxed structure and formation energy", "method": {"name": "r²SCAN", "program": "our DFT code", "known_error": "On compounds other than oxides and halides in our tests, it missed measured formation enthalpies by 0.06 eV per atom and volumes by 1.6% on average. Its competing phases and elements may have used any of our builds. Put on one zero, their energies agreed within 0.13 meV per atom in nine of ten, but about one magnetic run in fifty ended in another state."}, "notes": ["A learned potential took the relaxation's first steps, and DFT finished it. No distortion of lower symmetry was looked for, except any that an order of spins or orbitals brings, so the crystal may be unstable against one.", "The values with spin–orbit coupling rest on a further run, with no atom moved. All the others leave it out. In our tests on six compounds, our DFT code and VASP differed by 0.01 eV per atom on average in the coupling's effect on the formation energy.", "The hull is built from a list of measured and predicted phases of these elements, in the same method. Most of those were relaxed by a learned potential and then loosely by DFT, which in a few left the potential's cell as it was.", "In our tests the cohesive energies of 22 transition metals missed by 0.4 eV per atom on average, and a compound carries its elements' errors in proportion.", "The states at the Fermi level are averaged over about 0.1 eV.", "A label such as Ir1 counts that element's sites, in the structure's order.", "Our list of phases has no other structure of this formula, so none was compared."], "structure": {"cell": {"a": 4.563, "c": 10.902}, "sites": [["La", "2g", 0, 0.5, 0.2569], ["Mg", "1a", 0, 0, 0], ["Ir", "1b", 0.5, 0.5, 0], ["Ir", "2g", 0, 0.5, 0.6174], ["Sb", "1c", 0.5, 0.5, 0.5], ["Sb", "1d", 0, 0, 0.5], ["Sb", "2g", 0, 0.5, 0.8579]], "relaxed_in": "r²SCAN", "before_relaxation": {"source": "a calculated one from the Alexandria database", "space_group": "P-4m2", "cell": {"a": 4.563, "c": 11.068}, "sites": [["La", "2g", 0, 0.5, 0.2564], ["Mg", "1a", 0, 0, 0], ["Ir", "1b", 0.5, 0.5, 0], ["Ir", "2g", 0, 0.5, 0.6203], ["Sb", "1c", 0.5, 0.5, 0.5], ["Sb", "1d", 0, 0, 0.5], ["Sb", "2g", 0, 0.5, 0.8574]]}}, "values": {"formation_energy_eV_per_atom": -0.775, "energy_above_hull_meV_per_atom": 71, "cohesive_energy_eV_per_atom": 4.89, "band_gap_eV": 0.0, "states_at_fermi_level_per_eV_per_atom": 0.35, "unenhanced_sommerfeld_coefficient_mJ_per_K2_per_mol_of_atoms": 0.82, "density_g_per_cm3": 9.99, "volume_Å3_per_atom": 22.7, "magnetic_order": "none", "formation_energy_with_spin_orbit_eV_per_atom": -0.76, "band_gap_with_spin_orbit_eV": 0.0, "states_at_fermi_level_with_spin_orbit_per_eV_per_atom": 0.35, "dimensions_of_bonding": 3, "is_polar": false, "nearest_neighbours_Å": {"Ir–Sb": 2.62, "Mg–Sb": 2.76, "La–Sb": 3.46}, "neighbours": {"La": "8 Sb (4 at 3.46 and 4 at 3.50 Å), 6 Ir (4 at 3.51 and 2 at 3.61 Å) and 2 Mg at 3.61 Å", "Mg": "4 Sb at 2.76 Å, 4 Ir at 3.23 Å and 4 La at 3.61 Å", "Ir1": "4 Sb at 2.76 Å, 4 Mg at 3.23 Å and 4 La at 3.61 Å", "Ir2": "5 Sb at 2.62 Å and 4 La at 3.51 Å", "Sb1 and Sb2": "4 Ir at 2.62 Å, 4 Sb at 3.23 Å and 4 La at 3.50 Å", "Sb3": "3 Ir (1 at 2.62 and 2 at 2.76 Å), 2 Mg at 2.76 Å and 4 La at 3.46 Å"}, "lowest_mixture_of_other_formulas": [{"formula": "LaSb", "space_group": "Fm-3m", "share_of_atoms": 0.3, "formation_energy_eV_per_atom": -1.534, "structure_is_from": "the Materials Project"}, {"formula": "Mg2Ir3", "space_group": "C2/m", "share_of_atoms": 0.25, "formation_energy_eV_per_atom": -0.377, "structure_is_from": "the Materials Project"}, {"formula": "IrSb2", "space_group": "P2_1/c", "share_of_atoms": 0.225, "formation_energy_eV_per_atom": -0.434, "structure_is_from": "the Materials Project"}, {"formula": "La2Ir3Sb4", "space_group": "Pnma", "share_of_atoms": 0.225, "formation_energy_eV_per_atom": -0.86, "structure_is_from": "the Materials Project"}], "energy_above_that_mixture_meV_per_atom": 71}, "notes_on_the_results": {"notes": ["The formation energy is relative to double hcp La, hcp Mg, fcc Ir and rhombohedral Sb.", "No lower state came from starting with parallel or opposed spins."]}, "run_times": {"relaxation_and_ground_state": ["The learned potential PET-MAD, first guess at the structure, which DFT may not use (10 atoms): 12 s on 4 vCPUs (Intel Xeon).", "Our DFT code, r²SCAN single point, 8 runs: from 12 s (10 atoms, 144 k-points, light settings) to 48 s (20 atoms, 72 k-points, spin-polarised, light settings) on 4 vCPUs (AMD EPYC), summing to 3.3 min.", "Our DFT code, r²SCAN single point (20 atoms, 72 k-points, spin-polarised, light settings): 25 s on 16 vCPUs (AMD EPYC).", "Our DFT code, r²SCAN relaxation (10 atoms, 192 k-points, 5 steps): 10 s on 16 vCPUs (AMD EPYC).", "Our DFT code, r²SCAN single point with band energies (10 atoms, 196 k-points, bands at 121 k-points): 20 s on 16 vCPUs (AMD EPYC).", "Our DFT code, r²SCAN single point with density of states (10 atoms, 147 k-points, 1,176-point k-mesh for the density of states): 13 s on 16 vCPUs (AMD EPYC).", "Our DFT code, r²SCAN+SOC single point with density of states (10 atoms, 147 k-points, 1,176-point k-mesh for the density of states): 61 s on 16 vCPUs (AMD EPYC).", "Together these used 48 vCPU-minutes."]}}